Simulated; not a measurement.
{"formula": "YIn2GaI6", "space_group": "R3", "property": "relaxed structure and formation energy", "method": {"name": "r²SCAN+rVV10", "program": "our DFT code"}, "notes": ["A learned potential took the relaxation's first steps, and DFT finished it. No distortion of lower symmetry was looked for, except any that an order of spins or orbitals brings, so the crystal may be unstable against one.", "The values with spin–orbit coupling rest on a further run, with no atom moved. All the others leave it out. In our tests on six compounds, our DFT code and VASP differed by 0.01 eV per atom on average in the coupling's effect on the formation energy.", "The hull is built from a list of measured and predicted phases of these elements, in the same method. Most of those were relaxed by a learned potential and then loosely by DFT, which in a few left the potential's cell as it was.", "In our tests the cohesive energies of 22 transition metals missed by 0.4 eV per atom on average, and a compound carries its elements' errors in proportion.", "A label such as In1 counts that element's sites, in the structure's order.", "Our list of phases has no other structure of this formula, so none was compared.", "The gap of a halide in r²SCAN+rVV10 is typically 25 to 35% too narrow, by our tests."], "values": {"formation_energy_eV_per_atom": -0.861, "energy_above_hull_meV_per_atom": 81, "cohesive_energy_eV_per_atom": 3.0, "band_gap_eV": 2.52, "gap_is_direct": false, "least_direct_gap_eV": 2.69, "density_g_per_cm3": 4.53, "volume_Å3_per_atom": 42.14, "magnetic_order": "none", "formation_energy_with_spin_orbit_eV_per_atom": -0.843, "band_gap_with_spin_orbit_eV": 2.47, "least_direct_gap_with_spin_orbit_eV": 2.59, "dimensions_of_bonding": 3, "is_polar": true, "nearest_neighbours_Å": {"Y–I": 3.01, "Ga–I": 3.17, "In–I": 3.47}, "neighbours": {"Y": "6 I (3 at 3.01 and 3 at 3.04 Å) [YI₆ octahedron, angles 87 to 93°]", "In1": "6 I at 3.48 Å", "In2": "6 I at 3.47 Å [InI₆ octahedron, angles 74 to 109°]", "Ga": "6 I (3 at 3.17 and 3 at 3.26 Å) [GaI₆ octahedron, angles 84 to 101°]", "I1": "1 Y at 3.04 Å, 1 Ga at 3.17 Å and 2 In at 3.47 and 3.48 Å", "I2": "1 Y at 3.01 Å, 1 Ga at 3.26 Å and 2 In at 3.47 and 3.48 Å"}, "lowest_mixture_of_other_formulas": [{"formula": "YI3", "space_group": "R-3", "share_of_atoms": 0.4, "formation_energy_eV_per_atom": -1.624, "structure_is_from": "the Materials Project"}, {"formula": "InI", "space_group": "Cmcm", "share_of_atoms": 0.3, "formation_energy_eV_per_atom": -0.522, "structure_is_from": "the Materials Project"}, {"formula": "InGaI3", "space_group": "P2_1/c", "share_of_atoms": 0.25, "formation_energy_eV_per_atom": -0.542, "structure_is_from": "OQMD"}, {"formula": "Ga", "share_of_atoms": 0.05}], "energy_above_that_mixture_meV_per_atom": 81}, "structure": {"cell": {"a": 8.429, "c": 20.549}, "sites": [["Y", "3a", 0, 0, 0], ["In", "3a", 0, 0, 0.211], ["In", "3a", 0, 0, 0.6974], ["Ga", "3a", 0, 0, 0.4931], ["I", "9b", 0.0299, 0.6303, 0.7561], ["I", "9b", 0.0699, 0.3409, 0.5871]], "relaxed_in": "r²SCAN+rVV10", "before_relaxation": {"source": "a calculated one from the Alexandria database", "space_group": "R3", "cell": {"a": 8.456, "c": 21.853}, "sites": [["Y", "3a", 0, 0, 0], ["In", "3a", 0, 0, 0.1996], ["In", "3a", 0, 0, 0.6921], ["Ga", "3a", 0, 0, 0.4939], ["I", "9b", 0.0283, 0.6288, 0.7525], ["I", "9b", 0.0662, 0.3426, 0.5904]]}}, "notes_on_the_results": {"notes": ["Through its 6 I, Y shares a face with 1 In, edges with 3 In, and corners with 3 In and 6 Ga. Through its 6 I, In1 shares a face with 1 Y, edges with 3 Ga, and corners with 3 Y and 6 In (In–I–In 113 to 123°). Through its 6 I, In2 shares a face with 1 Ga, edges with 3 Y, and corners with 6 In (In–I–In 113 to 123°) and 3 Ga. Through its 6 I, Ga shares a face with 1 In, edges with 3 In, and corners with 6 Y and 3 In.", "The formation energy is relative to hcp Y (ferromagnetic in r²SCAN+rVV10, unlike the real metal; the moments lower that metal by about 40 meV per Y atom), fcc In, α-Ga and solid I₂.", "No moments survive from a start with parallel spins.", "The band gap is indirect, from the zone-boundary point k = (0, 0, 1.5) to the zone-boundary point k = (0.5, 0, 0.5). The least direct gap lies at the zone-boundary point k = (0.5, 0, 0.5). Here k is in the reciprocal axes of the conventional cell."], "on_the_method": {"known_error": "On compounds with a large volume per atom in our tests, it missed measured formation enthalpies by 0.06 eV per atom and volumes by 1.7% on average. Its competing phases and elements may have used any of our builds. Put on one zero, their energies agreed within 0.13 meV per atom in nine of ten, but about one magnetic run in fifty ended in another state."}}, "run_times": {"relaxation_and_ground_state": ["The learned potential PET-MAD, first guess at the structure, which DFT may not use (10 atoms): 8 s on 4 vCPUs (AMD EPYC).", "Our DFT code, r²SCAN+rVV10 single point, 2 runs (10 atoms): 9 s (16 k-points) and 21 s (3×3×3 k-mesh, spin-polarised) on 4 vCPUs (Intel Xeon).", "Our DFT code, r²SCAN+rVV10 relaxation, 2 runs (10 atoms): 11 s (98 k-points, 2 steps) and 12 s (3×3×3 k-mesh, 7 steps) on 16 vCPUs (Intel Xeon).", "Our DFT code, r²SCAN+rVV10 single point with band energies, 2 runs (10 atoms, 3×3×3 k-mesh): 9 s (bands at 34 k-points) and 11 s (bands at 44 k-points) on 16 vCPUs (Intel Xeon).", "Our DFT code, r²SCAN+rVV10 single point with band energies (10 atoms, 3×3×3 k-mesh, bands at 15 k-points): 24 s on 4 vCPUs (Intel Xeon).", "Our DFT code, r²SCAN+rVV10+SOC single point with band energies (10 atoms, 16 k-points, bands at 9 k-points): 14 s on 16 vCPUs (Intel Xeon).", "Together these used 19 vCPU-minutes."]}}